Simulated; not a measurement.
{"formula": "RbTlGeS3", "space_group": "C2/m", "property": "Bader charges", "method": {"name": "r²SCAN+rVV10, with Bader's analysis of the density", "program": "our DFT code", "known_error": "In our tests on over 100 crystals, our DFT code's and VASP's mean charges of an element differed by 0.01 e in the median, and by about 0.3 e at most, in perchlorates, where our DFT code's match a calculation with all the electrons."}, "notes": ["Sites are numbered by element in the order of the structure's list, and are given only where an element's atoms differ by 0.05 e or more.", "A Bader charge is not an oxidation state: in a salt it's usually smaller, and in an alloy it also counts how the atoms share the space.", "Our own script averages the atoms' charges, and gives any maximum of the density on a bond between two like atoms of a non-metal or metalloid to those atoms.", "The values leave out spin–orbit coupling.", "The remaining notes are on the crystal's structure and ground state.", "The gap in r²SCAN+rVV10 is typically 20 to 30% too narrow, by our tests."], "values": {"mean_charges_e": {"Rb": 0.84, "Tl": 0.61, "Ge": 1.4, "S": -0.95}, "charges_of_unlike_sites_e": {"S1": -0.9, "S2": -0.96, "S3": -0.99}, "mean_basin_volumes_Å3": {"Rb": 28.2, "Tl": 31.2, "Ge": 12.9, "S": 32.4}}, "structure": {"cell": {"a": 12.911, "b": 6.745, "c": 9.462, "beta": 124.55}, "sites": [["Rb", "4i", 0.2035, 0, 0.8263], ["Tl", "4i", 0.4013, 0, 0.6125], ["Ge", "4i", 0.117, 0, 0.1887], ["S", "4g", 0, 0.248, 0], ["S", "4i", 0.1109, 0, 0.4126], ["S", "4i", 0.3055, 0, 0.2444]], "relaxed_in": "r²SCAN+rVV10", "starting_structure": "a calculated one from the Open Quantum Materials Database"}, "ground_state": {"method": "r²SCAN+rVV10", "program": "our DFT code", "energy_above_hull_meV_per_atom": 0, "magnetic_order": "none"}, "notes_on_the_results": {"notes": ["The remaining notes are on the crystal's structure and ground state.", "The crystal's relaxation began in space group P-1 with 12 atoms in the primitive cell, and ended within 0.03 Å of the higher symmetry of space group C2/m."]}, "run_times": {"this_property": ["Our DFT code, r²SCAN+rVV10 single point with Bader charges (12 atoms, 120 k-points): 19 s on 16 vCPUs (Intel Xeon)."]}}